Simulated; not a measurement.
{"formula": "Sc2PdAl3", "space_group": "P6_3/mmc", "property": "Bader charges", "method": {"name": "r²SCAN, with Bader's analysis of the density", "program": "our DFT code", "known_error": "In our tests on over 100 crystals, our DFT code's and VASP's mean charges of an element differed by 0.01 e in the median, and by about 0.3 e at most, in perchlorates, where our DFT code's match a calculation with all the electrons."}, "notes": ["A Bader charge is not an oxidation state: in a salt it's usually smaller, and in an alloy it also counts how the atoms share the space.", "Our own script averages the atoms' charges, and gives any maximum of the density on a bond between two like atoms of a non-metal or metalloid to those atoms.", "Electrons between the atoms, as in an electride, count as an atom's unless the density has a maximum there."], "caution": "The crystal's structure or ground state is in some doubt; see the notes after the results.", "values": {"mean_charges_e": {"Sc": 1.42, "Pd": -3.04, "Al": 0.06}, "mean_basin_volumes_Å3": {"Sc": 12.4, "Pd": 30.5, "Al": 16.5}}, "structure": {"cell": {"a": 5.349, "c": 8.447}, "sites": [["Sc", "4f", "1/3", "2/3", 0.0642], ["Pd", "2a", 0, 0, 0], ["Al", "6h", 0.8315, 0.663, 0.25]], "relaxed_in": "r²SCAN", "starting_structure": "a calculated one from the Open Quantum Materials Database"}, "ground_state": {"method": "r²SCAN", "program": "our DFT code", "energy_above_hull_meV_per_atom": 0, "magnetic_order": "ferromagnetic", "kind_of_order_is_decided_in_this_method": false}, "notes_on_the_results": {"notes": ["The remaining notes are on the crystal's structure and ground state.", "The magnetic order is undecided, since the lowest states are too close to rank with confidence. DFT often gives a metal weak moments that the real one lacks, so this one's may not be real."]}, "run_times": {"this_property": ["Our DFT code, r²SCAN single point with Bader charges (12 atoms, 600 k-points, spin-polarised): 45 s on 16 vCPUs (Intel Xeon)."]}}